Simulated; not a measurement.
{"formula": "Ir2PdZn8", "space_group": "Cmmm", "property": "Bader charges", "method": {"name": "r²SCAN, with Bader's analysis of the density", "program": "our DFT code", "known_error": "In our tests on over 100 crystals, our DFT code's and VASP's mean charges of an element differed by 0.01 e in the median, and by about 0.3 e at most, in perchlorates, where our DFT code's match a calculation with all the electrons."}, "notes": ["A Bader charge is not an oxidation state: in a salt it's usually smaller, and in an alloy it also counts how the atoms share the space.", "Our own script averages the atoms' charges, and gives any maximum of the density on a bond between two like atoms of a non-metal or metalloid to those atoms.", "Electrons between the atoms, as in an electride, count as an atom's unless the density has a maximum there.", "The values leave out spin–orbit coupling."], "values": {"mean_charges_e": {"Ir": -1.04, "Pd": -0.85, "Zn": 0.37}, "mean_basin_volumes_Å3": {"Ir": 20.2, "Pd": 18.8, "Zn": 13.0}}, "structure": {"cell": {"a": 7.775, "b": 10.127, "c": 4.144}, "sites": [["Ir", "4i", 0, 0.1258, 0], ["Pd", "2c", 0.5, 0, 0.5], ["Zn", "4h", 0.1685, 0, 0.5], ["Zn", "4j", 0, 0.2542, 0.5], ["Zn", "8p", 0.1666, 0.3651, 0]], "relaxed_in": "r²SCAN", "starting_structure": "a calculated one from the Alexandria database"}, "ground_state": {"method": "r²SCAN", "program": "our DFT code", "energy_above_hull_meV_per_atom": 95, "magnetic_order": "none"}, "run_times": {"this_property": ["Our DFT code, r²SCAN single point with Bader charges (11 atoms, 540 k-points): 84 s on 4 vCPUs (Intel Xeon)."]}}